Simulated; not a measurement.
{"fragment": "RuCl2(CO)3", "formula": "RuC3O3Cl2", "covered_by": "O*, 8 in the cell, or 7.9 a nm²", "face": "Ru(0001)", "about": "Part of a network of reactions for the thermal atomic layer deposition of Ru on itself. The slab was cut from the crystal at rev-vdW-DF2's lattice (a = 2.711, c = 4.276 Å), and is 6.4 Å thick, with its lowest 50% of atoms held. In rev-vdW-DF2's tests of this slab with Cl, CO and an adatom, a finer k-mesh than the energies' moved an energy of adsorption by up to 0.01 eV (0.5%), a wider cell (where the site was the same) by 0.01 eV (0.6%), and more held layers by 0.07 eV (3.3%), where the percentages are of those energies' mean size.", "method": "Plane-wave PAW DFT in our DFT code. rev-vdW-DF2 made the structures and vibrations, from starts that learned potentials proposed, and r²SCAN+rVV10, optB88-vdW and RPBE are single points on those structures. optB88-vdW is close kin to rev-vdW-DF2, so their agreement shows little. RPBE has no dispersion, so it binds large fragments too weakly, to the slab and to each other. A star marks what is adsorbed. Energies are electronic, with no zero-point energy unless they say so. PET-MAD ran with D3 dispersion. The slab is Ru64, with its lowest 32 atoms held, in a cell of 1.02 nm² by 27.5 Å, with a dipole correction. Its k-mesh is 2×2 shifted for structures and 3×3 shifted for energies, which are extrapolated from a Gaussian smearing of 0.2 eV. Each energy had a search for lower electronic states. rev-vdW-DF2's also tested for a magnet, and the other methods have spin only where it found one. In a bond or a structure the slab's atoms are marked (s) and the layer's (l), and z is from the slab's highest atom under the layer alone. Atoms count as bonded within 1.22 times the sum of their covalent radii plus 0.1 Å, and hollows of different stacking aren't told apart. Wavenumbers are with the slab held still, so by the reduced mass the stretch of a bond to one of its atoms is too low, by up to about half where that atom is much the lighter. The layer is held still too, so the stretch of a heavy atom's bond to one of its light atoms can be several times too low. The layer's copies are spectators, and whatever the equation names is added to them. Every structure has that same count, which stay whole on the slab but are arranged anew, and its energy is taken against the layer alone, as its own search arranged it, which needn't be the lowest way. What is added can squeeze the spectators into the rest of a small cell, which can cost more than on a wide face at this coverage. Only a metal atom that is added, bare or in a complex, may bond to spectators, and not if one of its ligands is their like. Any other bond to one counts as another species, and so as another step. Whether such a layer would form, or last at a process's temperature, isn't tested here.", "the_layer_alone_in_rev-vdW-DF2": {"copies_by_their_bonds": {"O to 3 Ru": 8}}, "known_errors": ["Against 9 binding energies of H, O and small molecules on Ru, Rh and Ir, derived from measurements, the mean absolute error was 0.33 eV (29% of the mean size) in rev-vdW-DF2, 0.49 (43%) in r²SCAN+rVV10, 0.33 (29%) in optB88-vdW and 0.29 (25%) in RPBE. In rev-vdW-DF2, all of them were too strong. RPBE's error is mostly that of NH₃ and two alkanes, which it binds too weakly or not at all. In rev-vdW-DF2, 7 differences between them of over 0.2 eV (0.61 on average) were 25% off, and 100% had the right sign. So rev-vdW-DF2 missed our pass mark (0.2 eV and 25%, with differences under 50% off and 85% right in sign). Trends between faces are barely tested. No measured case had a halogen, a precursor or a large ligand, or was on Mo or a compound.", "In all 26 whole reactions that were checked against tabulated enthalpies (of metal halides, carbonyls and RuO₄), all four methods put the way from the gaseous precursor to the film too far uphill, by a mean 1.6 to 1.9 eV a molecule (47% to 57% of the mean size). Their spread doesn't show this error, and how it's shared among the steps is unknown.", "That check is of clean faces. Among spectators only two values were checked, water's binding among O on Ru and CO's barrier to burning among O on Rh (with 0.44 of a layer, against the measured 0.5), and the mean absolute error was 0.18 eV (20% of the mean size) in rev-vdW-DF2, 0.33 (37%) in r²SCAN+rVV10, 0.18 (21%) in optB88-vdW and 0.27 (30%) in RPBE. These are too few for a pass.", "A lower arrangement may exist. A fragment that is no step's reactant has seldom had such a start.", "Of 161 random states and tops on covered faces, a search twice as long from another seed found one lower by over 0.1 eV for 29 (18%), by 1.12 eV at most, and only a higher one for 25. It found one for 1 of the 2 that had none.", "In 14 random cases with no spin in the narrower cells, VASP's r²SCAN+rVV10 gave the saddles' heights over their two ends within 0.008 eV of this program's on average (1.0% of their mean size), and 0.04 eV at worst."], "search": "The learned potential PET-MAD relaxed 56 starts, and then 32 changes to the lowest. The starts brought the free molecule down onto the layer or into a hole in it, or took its poses from the clean face, so a lower form may lie behind a barrier. Some were set aside, as it broke up (1 start). Another learned potential relaxed the lowest again. DFT relaxed 6 of the proposed structures.", "reaction": "RuCl2(CO)3(g) → RuCl2(CO)3*", "its_energy_eV": {"covered": {"rev-vdW-DF2": -2.86, "r²SCAN+rVV10": -3.39, "optB88-vdW": -2.76, "RPBE": -0.34, "range": "3.05 eV, 130% of their mean size (0.63 eV without RPBE)", "signs": "agree"}, "clean": {"rev-vdW-DF2": -4.84, "r²SCAN+rVV10": -5.38, "optB88-vdW": -4.75, "RPBE": -2.7}}, "rise_from_the_clean_face_eV": {"rev-vdW-DF2": 1.98, "r²SCAN+rVV10": 1.99, "optB88-vdW": 1.99, "RPBE": 2.36, "range": "0.38 eV, 18% of their mean size (0.01 eV without RPBE)", "signs": "agree"}, "entrance": "PET-MAD pressed the molecule through the layer onto the slab and lifted it off in several ways, and DFT relaxed only the highest point of the lowest one or two, with the height of its centre held and springs that keep its bonds from stretching far, which can raise it. A point whose layer then moved by over 0.8 Å is passed over, so the easiest way in may be lower. It lay 3.9 Å from the slab, and at -0.34 eV against the free molecule in rev-vdW-DF2. So no clear barrier over the gas was seen, but the potential may hide one further in.", "in_rev-vdW-DF2": {"bonded": "Ru to 3 Ru; C to 1 Ru (×2); Cl to 2 Ru (×2)", "bonded_on_the_clean_face": "Ru to 3 Ru; C to 1 Ru (×2); Cl to 2 Ru (×2)", "bonds_to_the_slab_Å": {"Ru1–Ru(s)": [2.62, 2.85, 2.85], "C2–Ru(s)": [2.21], "C6–Ru(s)": [2.21], "Cl8–Ru(s)": [2.48, 2.5], "Cl9–Ru(s)": [2.48, 2.5]}, "own_bonds_Å": {"Ru1–C2": 1.97, "C2–O3": 1.17, "Ru1–C4": 1.94, "C4–O5": 1.15, "Ru1–C6": 1.97, "C6–O7": 1.17, "Ru1–Cl8": 2.61, "Ru1–Cl9": 2.61}, "bader_charge_e": -0.7, "bader_charges_e": {"Ru1": 0.67, "C2": 0.8, "O3": -1.06, "C4": 0.99, "O5": -1.07, "C6": 0.8, "O7": -1.06, "Cl8": -0.38, "Cl9": -0.38}, "work_function_eV": {"the_layer_alone": 6.06, "with_it": 6.0}, "wavenumbers_cm-1": "50 52 76 86 90 106 129 137 146 167 187 188 201 212 223 284 361 400 409 415 430 451 487 527 1827 1844 2039", "to_the_nearest_spectators_Å": ["O7–O(l) 2.95", "O3–O(l) 2.95", "Cl9–O(l) 3.02"], "structure_Å": "Ru1 0.00 0.00 2.16; C2 1.42 1.36 2.17; O3 2.13 2.00 2.85; C4 0.00 -0.04 4.10; O5 0.00 0.00 5.25; C6 -1.43 1.36 2.17; O7 -2.13 2.00 2.86; Cl8 1.67 -2.00 2.07; Cl9 -1.67 -2.01 2.07; Ru(s) 1.33 1.24 -0.03; Ru(s) -1.34 1.24 -0.03; Ru(s) 0.00 -1.09 -0.22; Ru(s) 2.65 -1.12 -0.03; Ru(s) 1.37 -3.36 -0.01; Ru(s) -1.37 -3.37 -0.02; Ru(s) -2.65 -1.12 -0.03; O(l) -1.36 4.33 1.20; O(l) 1.36 4.32 1.20; O(l) -3.98 -0.28 1.16"}, "doubts": ["Some of these results are doubtful; see the notes after them."], "notes_on_the_results": {"doubts": ["In rev-vdW-DF2 1 of 5 starts of RuCl2(CO)3* on the clean face didn't stay as they were. The lowest of those became RuCl(CO)3* + Cl*, 0.22 eV below the given state, which may be short-lived.", "On PET-MAD 61 of 112 starts of RuCl2(CO)3* on the clean face broke up, so it may split as it lands. Its state is only the lowest that stayed whole."]}, "run_times": ["a search for a fragment's layers with the learned potential PET-MAD (82 atoms): 707 s on 16 vCPUs (AMD EPYC).", "anneals by molecular dynamics, and relaxations with a learned potential, and not DFT (72 atoms): 100 s on one shared H100.", "relaxations with a learned potential, and not DFT, 2 runs (72 to 81 atoms): 1 s each on one shared H100.", "rev-vdW-DF2 relaxation of a slab in our DFT code, 10 runs (72 to 81 atoms): 32 to 592 s each on 16 vCPUs (AMD EPYC, Intel Xeon).", "rev-vdW-DF2 single point on a slab in our DFT code, with a search for lower electronic states, 5 runs (72 to 81 atoms): 47 to 647 s each on 16 vCPUs (AMD EPYC, Intel Xeon).", "a search for a fragment's poses with the learned potential PET-MAD (73 atoms): 841 s on 16 vCPUs (AMD EPYC).", "a search for a fragment's poses among spectators with the learned potential PET-MAD (81 atoms): 772 s on 16 vCPUs (AMD EPYC).", "r²SCAN+rVV10 single point on a slab in our DFT code, with a search for lower electronic states, 3 runs (72 to 81 atoms): 161 to 408 s each on 16 vCPUs (AMD EPYC, Intel Xeon).", "optB88-vdW single point on a slab in our DFT code, with a search for lower electronic states, 3 runs (72 to 81 atoms): 37 to 75 s each on 16 vCPUs (AMD EPYC, Intel Xeon).", "RPBE single point on a slab in our DFT code, with a search for lower electronic states, 3 runs (72 to 81 atoms): 38 to 126 s each on 16 vCPUs (AMD EPYC, Intel Xeon).", "rev-vdW-DF2 force constants of an adsorbate by finite differences in our DFT code, 2 runs (81 atoms): 382 to 498 s each on 16 vCPUs (AMD EPYC).", "rev-vdW-DF2 relaxation with a molecule's height held in our DFT code, with the learned potential PET-MAD choosing the steps, 2 runs (81 atoms): 145 to 219 s each on 16 vCPUs (AMD EPYC, Intel Xeon)."]}